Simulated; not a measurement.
{"formula": "Ag2MoO5", "space_group": "C2/c", "property": "orbital make-up of the electronic states", "method": {"name": "r²SCAN, with Löwdin's projections of the states", "program": "our DFT code", "known_error": "In our tests on 61 crystals, our DFT code and VASP agreed within 0.05 eV on a centre and 1 point on a share nine times in ten, but another choice of orbitals often changes a share by 10 to 60% of itself, and typically moves a centre by 0.1 eV, or by 0.3 for an early metal's d and 0.7 for a metal's p."}, "notes": ["Our DFT code projects the states on free atoms' orbitals, made orthogonal by Löwdin's method, and our own script averages over energy, so counts and shares are approximate.", "A shell's centre is the mean energy of the middle 80% of its filled states, over all its element's atoms, and its marks are the means around their 10% and 90% points. Its count includes its share of the bonds, so a formally empty shell has one too.", "What a shell has below the lowest energy that is counted, as in the 2s bands of N, O and F, is left out, so its count can be short.", "Energies are from the valence-band top, and states are counted down to −12 eV. A shell may have gaps between its marks, so its centre is a mean and needn't be a level. Weight in a distant band can pull a mark far out, and the centre too.", "The shares of the highest filled and the lowest empty state are means over any states that are degenerate with them. Those within 0.3 eV can differ, since a flatter band nearby can outweigh that state.", "The rest of the states lies in shells that aren't named, such as most elements' outer s, or in no orbital, as between the atoms. Most metals' empty p shells aren't projected on, so their neighbours' counts and shares take in part of that weight.", "The remaining notes are on the crystal's structure and ground state.", "Where the moments lie on non-metals, the gap in r²SCAN can be far narrower than a hybrid functional's.", "r²SCAN can choose the wrong magnetic order, or give one to a crystal that really has none."], "caution": "The crystal's structure or ground state is in some doubt; see the notes after the results.", "values": {"filled_shells": {"Ag 4d": {"electrons_per_atom": 9.4, "centre_eV": -3.39, "lower_mark_eV": -5.8, "upper_mark_eV": -1.6}, "Mo 4d": {"electrons_per_atom": 3.5, "centre_eV": -5.06, "lower_mark_eV": -6.3, "upper_mark_eV": -3.0}, "O 2p": {"electrons_per_atom": 4.8, "centre_eV": -3.61, "lower_mark_eV": -6.1, "upper_mark_eV": -1.6}}, "shares_within_0.3_eV_of_the_valence_band_top_percent": {"O 2p": 51, "Ag 4d": 40, "Mo 4d": 3, "the rest": 6}, "shares_within_0.3_eV_of_the_conduction_band_bottom_percent": {"O 2p": 51, "Ag 4d": 40, "Mo 4d": 4, "the rest": 5}, "shares_of_the_highest_filled_state_percent": {"O 2p": 55, "Ag 4d": 38, "Mo 4d": 2, "the rest": 5}, "shares_of_the_lowest_empty_state_percent": {"O 2p": 48, "Ag 4d": 40, "Mo 4d": 6, "the rest": 6}}, "structure": {"cell": {"a": 14.33, "b": 7.657, "c": 10.264, "beta": 119.39}, "sites": [["Ag", "8f", 0.0379, 0.2105, 0.4875], ["Ag", "8f", 0.1309, 0.0749, 0.8263], ["Mo", "8f", 0.1708, 0.4498, 0.3023], ["O", "8f", 0.0096, 0.0512, 0.8808], ["O", "8f", 0.0712, 0.5677, 0.1496], ["O", "8f", 0.1141, 0.2723, 0.3498], ["O", "8f", 0.2308, 0.1372, 0.7377], ["O", "8f", 0.236, 0.4135, 0.9595]], "relaxed_in": "r²SCAN", "starting_structure": "a calculated one from the Alexandria database"}, "ground_state": {"method": "r²SCAN", "program": "our DFT code", "energy_above_hull_meV_per_atom": 75, "magnetic_order": "antiferromagnetic"}, "notes_on_the_results": {"notes": ["The remaining notes are on the crystal's structure and ground state.", "The crystal's relaxation moved far from the starting structure."]}, "run_times": {"this_property": ["Our DFT code, r²SCAN single point with density of states (32 atoms, 5×5×5 k-mesh, 9×9×9 k-mesh for the density of states, spin-polarised): 27 min on 16 vCPUs (Intel Xeon)."]}}